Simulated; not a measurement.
{"step": "Hhfac* → hfac* + H*", "abbreviations": {"Hhfac": "hexafluoroacetylacetone (enol), C5H2O2F6", "hfac": "hexafluoroacetylacetonate, C5HO2F6"}, "face": "Rh(211)", "about": "Part of a network of reactions for the thermal atomic layer deposition of Rh on itself. The slab was cut from the crystal at rev-vdW-DF2's lattice (a = 3.811 Å), and is 8.4 Å thick, with its lowest 50% of atoms held. It has (111) terraces three atoms wide, between (100) steps. In rev-vdW-DF2's tests of this slab with Cl, CO and an adatom, a finer k-mesh than the energies' moved an energy of adsorption by up to 0.02 eV (1.3%), a wider cell (where the site was the same) by 0.006 eV (0.4%), and more held layers by 0.03 eV (1.7%), where the percentages are of those energies' mean size. The clean slab has no moment in rev-vdW-DF2, but r²SCAN+rVV10 has a magnetic state that is 2 meV an atom lower, which isn't used.", "method": "Plane-wave PAW DFT in our DFT code. rev-vdW-DF2 made the structures and vibrations, from starts that learned potentials proposed, and r²SCAN+rVV10, optB88-vdW and RPBE are single points on those structures. optB88-vdW is close kin to rev-vdW-DF2, so their agreement shows little, and RPBE has no dispersion, so it binds large fragments too weakly. A star marks what is adsorbed. Each fragment is alone in its cell on a clean face, where a film that grows is crowded and rough. Energies are electronic, with no zero-point energy unless they say so. The slab is Rh120, with its lowest 60 atoms held, in a cell of 1.78 nm² by 25 Å, with a dipole correction. Its k-mesh is 2×2 shifted for structures and 2×2 shifted for energies, which are extrapolated from a Gaussian smearing of 0.2 eV. Each energy had a search for lower electronic states. rev-vdW-DF2's also tested for a magnet, and the other methods have spin only where it found one. Wavenumbers are with the slab held still, so by the reduced mass the stretch of a bond to one of its atoms is too low, by up to about half where that atom is much the lighter. Reactants and products are each at their lowest found, and apart, from runs that aren't among those timed here. Free molecules and solids were relaxed in rev-vdW-DF2 too, in cells and meshes of their own, and each method has one cutoff for them and the slab. Atoms count as bonded within 1.22 times the sum of their covalent radii plus 0.1 Å, and hollows of different stacking aren't told apart.", "search": "The learned potential PET-MAD began 18 scans and 40 guesses with the bonds half made, and refined the lowest, which it also tried at 24 other places. Another learned potential climbed from 32 copies of the lowest tops. DFT tried 3 of the lowest paths, and a lower one may exist. Moves between sites and conformers are taken to be faster than the step. One calculator jumped between all these structures, which is the likely cause of any warning on its trajectory's energy.", "known_errors": ["Against 15 barriers of small molecules on Ru, Rh, Ir and NiAl, derived from measurements (three are those of functionals that match molecular beams, one of them RPBE), the mean absolute error was 0.41 eV (46% of the mean size) in rev-vdW-DF2, 0.50 (55%) in r²SCAN+rVV10, 0.35 (39%) in optB88-vdW and 0.16 (18%) in RPBE. On average rev-vdW-DF2 put the 7 from the gas 0.56 eV (77%) too low, the 5 splittings on the surface 0.29 eV (31%) too low and the 3 recombinations 0.28 eV (22%) too high. In rev-vdW-DF2, 29 differences between them of over 0.2 eV (0.87 on average) were 58% off, and 86% had the right sign. So rev-vdW-DF2 missed our pass mark (0.2 eV and 25%, with differences under 50% off and 85% right in sign). RPBE met it. Trends between faces are barely tested. No measured case had a halogen, a precursor or a large ligand, or was on Mo or a silicide.", "A random 162 steps were searched again on PET-MAD alone, about three times as hard and from another seed. In rev-vdW-DF2 its top was over 0.1 eV lower (about 14% of a typical barrier) in 24, and that much higher in 11. Only 10 of the lower ones were converged saddles that lead to the products, and those were at most 0.5 eV lower.", "As a test of the program alone, VASP made r²SCAN+rVV10 single points on the same structures for 1099 steps of smaller fragments without spin. Its barriers differed from our DFT code's by a mean 0.004 eV (0.6% of their mean size), and by at most 0.03."], "outcome": "The top is a saddle that was converged on DFT's forces, with a negative curvature along its mode. DFT relaxations from its two sides gave the structures before and after it. Those could stop at 0.05 eV/Å, so either may be a shelf and no true minimum.", "top_above_the_reactants_eV": {"rev-vdW-DF2": 0.89, "r²SCAN+rVV10": 0.97, "optB88-vdW": 0.91, "RPBE": 1.03, "range": "0.14 eV, 15% of their mean size (0.08 eV without RPBE)"}, "top_above_the_free_molecule_eV": {"rev-vdW-DF2": -1.28, "r²SCAN+rVV10": -1.8, "optB88-vdW": -1.33, "RPBE": 0.61, "range": "2.41 eV, 192% of their mean size (0.52 eV without RPBE)", "signs": "differ, but only by RPBE's"}, "reaction_energy_eV": {"rev-vdW-DF2": -0.15, "r²SCAN+rVV10": -0.26, "optB88-vdW": -0.12, "RPBE": 0.23, "range": "0.49 eV, 258% of their mean size (0.14 eV without RPBE)", "signs": "differ, but only by RPBE's"}, "rates": {"about": "By transition-state theory, at kT/h over the highest in free energy of the top and the two sides, with no tunnelling, diffusion or count of equivalent paths. Where two fragments meet, a constant is per site, and is to be multiplied by both coverages. The adsorbate's atoms vibrate harmonically on a rigid slab, with imaginary modes and those under 50 cm⁻¹ raised to that, which understates the entropy of what is loosely bound.", "°C": [200, 300, 400], "forward": {"rev-vdW-DF2_zero_point_change_to_the_top_eV": -0.22, "rev-vdW-DF2_prefactor_over_the_top_at_300_°C_per_s": "9.7e+12", "log10_rate_constant_per_s": {"rev-vdW-DF2": [5.7, 7.1, 8.0], "r²SCAN+rVV10": [4.9, 6.4, 7.4], "optB88-vdW": [5.5, 6.9, 7.9], "RPBE": [4.3, 5.8, 7.0], "range": [1.4, 1.3, 1.0], "range_without_RPBE": [0.8, 0.7, 0.6]}}, "backward": {"rev-vdW-DF2_zero_point_change_to_the_top_eV": -0.06, "rev-vdW-DF2_prefactor_over_the_top_at_300_°C_per_s": "1.2e+13", "log10_rate_constant_per_s": {"rev-vdW-DF2": [2.6, 4.4, 5.8], "r²SCAN+rVV10": [0.6, 2.8, 4.4], "optB88-vdW": [2.7, 4.5, 5.8], "RPBE": [5.1, 6.5, 7.6], "range": [4.5, 3.7, 3.2], "range_without_RPBE": [2.1, 1.7, 1.4]}}, "from_the_gas": {"about": "Of an ideal gas that is trapped at every collision, and then either leaves or takes this step, on 15 sites a nm².", "collisions_per_site_and_s_at_10_Pa": [5600.0, 5100.0, 4700.0], "log10_chance_per_collision": {"rev-vdW-DF2": [0.0, 0.0, 0.0], "r²SCAN+rVV10": [0.0, 0.0, 0.0], "optB88-vdW": [0.0, 0.0, 0.0], "RPBE": [-10.7, -9.8, -9.1], "range": [10.7, 9.8, 9.1], "range_without_RPBE": [0.0, 0.0, 0.0]}}}, "in_rev-vdW-DF2": {"apart": {"Hhfac*": "O to 1 Rh; C to 1 Rh (×3)", "H*": "H to 2 Rh", "hfac*": "O to 2 Rh (×2); C to 1 Rh (×3)"}, "along_the_path": {"before": {"eV_against_the_top_on_the_structures_mesh": -0.63, "parting_O6–H7_Å": 0.99, "bonded": "O to 1 Rh (×2); C to 1 Rh (×3)"}, "top": {"eV_against_the_top_on_the_structures_mesh": 0.0, "parting_O6–H7_Å": 1.45, "bonded": "O to 1 Rh (×2); C to 1 Rh (×3); H to 1 Rh"}, "after": {"eV_against_the_top_on_the_structures_mesh": -0.71, "parting_O6–H7_Å": 2.82, "bonded": "O to 1 Rh (×2); C to 1 Rh (×2); H to 2 Rh"}}, "at_the_top": {"bonds_to_the_slab_Å": {"O1–Rh(s)": [2.02], "C2–Rh(s)": [2.19], "C3–Rh(s)": [2.14], "C5–Rh(s)": [2.21], "O6–Rh(s)": [2.16], "H7–Rh(s)": [1.73]}, "own_bonds_Å": {"O1–C2": 1.32, "C2–C3": 1.45, "C3–C5": 1.48, "C5–O6": 1.37, "C5–C8": 1.54, "C8–F9": 1.36, "C8–F10": 1.36, "C8–F11": 1.35, "C2–C12": 1.54, "C12–F13": 1.35, "C12–F14": 1.36, "C12–F15": 1.35}, "bader_charge_e": -0.88, "bader_charges_e": {"O1": -0.98, "C2": 0.63, "C3": -0.09, "C5": 0.52, "O6": -0.93, "C8": 1.73, "F9": -0.61, "F10": -0.64, "F11": -0.65, "C12": 1.75, "F13": -0.64, "F14": -0.64, "F15": -0.61}, "work_function_eV": {"clean": 5.14, "with_it": 5.58}, "d_band_centre_of_the_bonded_atoms_when_clean_eV": -1.77, "largest_move_of_a_slab_atom_Å": 0.16, "wavenumbers_cm-1": "975i 43 46 47 57 61 77 108 137 181 208 223 248 295 326 361 376 421 427 446 486 509 542 555 601 634 674 703 768 790 793 871 928 979 1022 1055 1074 1091 1100 1156 1190 1209 1285 1376 3037", "structure_Å": "O1 0.00 0.00 1.95; C2 0.10 1.32 2.05; C3 -0.95 2.30 1.88; H4 -0.78 3.25 2.39; C5 -2.36 2.10 1.45; O6 -2.76 0.81 1.21; H7 -3.88 0.91 0.31; C8 -3.34 2.83 2.38; F9 -3.25 2.33 3.64; F10 -3.07 4.16 2.47; F11 -4.63 2.70 2.01; C12 1.32 1.76 2.87; F13 2.45 1.15 2.44; F14 1.53 3.10 2.84; F15 1.15 1.41 4.17; Rh(s) 0.57 -0.51 0.08; Rh(s) 0.11 2.15 0.03; Rh(s) -2.35 3.01 -0.56; Rh(s) -1.85 0.36 -0.69; Rh(s) -4.26 1.24 -1.35"}}, "notes": ["Whatever has over nine atoms other than H is in a wider cell than the rest. Each energy is taken against its own cell's clean slab.", "No barrier was sought between the gas and its adsorbed state."], "run_times": ["a search for a fragment's poses with the learned potential PET-MAD (135 atoms): 1,086 s on 16 vCPUs (AMD EPYC).", "a search for a step's saddles with the learned potential PET-MAD (135 atoms): 735 s on 16 vCPUs (AMD EPYC).", "rev-vdW-DF2 search for a saddle and its ends in our DFT code, with the learned potential PET-MAD choosing the steps (135 atoms): 2,016 s on 16 vCPUs (AMD EPYC).", "rev-vdW-DF2 relaxation of a slab in our DFT code (120 atoms): 124 s on 16 vCPUs (AMD EPYC).", "rev-vdW-DF2 single point on a slab in our DFT code, with a search for lower electronic states, 3 runs (120 to 135 atoms): 351 to 885 s each on 16 vCPUs (AMD EPYC, Intel Xeon).", "r²SCAN+rVV10 single point on a slab in our DFT code, with a search for lower electronic states, 2 runs (120 to 135 atoms): 295 to 347 s each on 16 vCPUs (AMD EPYC).", "optB88-vdW single point on a slab in our DFT code, with a search for lower electronic states, 2 runs (120 to 135 atoms): 85 to 144 s each on 16 vCPUs (AMD EPYC, Intel Xeon).", "RPBE single point on a slab in our DFT code, with a search for lower electronic states, 2 runs (120 to 135 atoms): 117 to 174 s each on 16 vCPUs (Intel Xeon).", "searches for saddles and their ends with a learned potential, and not DFT (135 atoms): 24 s on one shared H100.", "rev-vdW-DF2 force constants of an adsorbate by finite differences in our DFT code, 3 runs (135 atoms): 2,003 to 3,987 s each on 16 vCPUs (AMD EPYC, Intel Xeon)."]}